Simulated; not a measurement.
{"formula": "La3YO6", "space_group": "Ia-3", "property": "surface energy and band edges", "of": {"face": "(3 2 1)", "terminations": ["La2O, with La at 0.10 Å beneath it as cut", "La, with 2 O at 0.11 Å beneath it as cut"]}, "method": {"name": "r²SCAN on a slab", "program": "dft"}, "notes": ["The cut breaks 11.9 La–O (2.41 to 2.46 Å) and 3.4 Y–O (2.33 Å) bonds per nm², for the two new faces together.", "The slab's two sides differ, so its energy and stress are their means, and any pair of numbers is in the order of the terminations.", "The slab is bare and stoichiometric. A learned potential (PET-OMat) chose its cut.", "The remaining notes are on the crystal's structure and ground state.", "The gap in r²SCAN is typically 20 to 30% too narrow, by our tests."], "caution": "Some of these results are doubtful; see the notes after them.", "values": {"mean_surface_energy_J_per_m2": null, "ionisation_energy_eV": null, "electron_affinity_eV": null}, "structure": {"cell": {"a": 11.192}, "sites": [["La", "24d", 0.2815, 0, 0.25], ["Y", "8a", 0, 0, 0], ["O", "48e", 0.0954, 0.1343, 0.6266]], "relaxed_in": "r²SCAN", "starting_structure": "an ordered model of a disordered alloy, made by putting other elements into a structure from the Materials Project or the Crystallography Open Database and relaxing it with the learned potential PET-OMat", "slab": {"atoms": 240, "thickness_A": 17.9, "surface_cell": {"a": 9.69, "b": 24.39, "gamma": 97.6}}}, "ground_state": {"method": "r²SCAN", "program": "dft", "energy_above_hull_meV_per_atom": 23, "magnetic_order": "none"}, "notes_on_the_results": {"notes": ["As cut, the slab has an electric field inside, from a polar cut or from charge that passes between its sides, and it wasn't relaxed. Another termination of this face needn't have one. Such a field tilts a slab's levels, and makes its energy depend on its thickness. So its figures are unreliable, and none is given as a value.", "The remaining notes are on the crystal's structure and ground state.", "Another structure of this formula, one built by analogy in space group R-3, lies 20 meV per atom below the crystal."], "on_the_method": {"known_error": "None applies, since it gives no value."}}, "run_times": {"this_property": ["The learned potential PET-OMat, first guess at the structure, which DFT may not use (40 atoms): 22 s on 4 vCPUs (AMD EPYC).", "The learned potential PET-OMat, screening and relaxations of candidate slabs, 5 runs: from 10 s (at most 128 atoms) to 4.6 min (at most 200 atoms, 3 faces) on 16 vCPUs (AMD EPYC), summing to 14 min.", "r²SCAN relaxation in a fixed cell, 4 runs (4 k-points, cell with vacuum): from 45 s (80 atoms, 6 steps) to 4.8 min (240 atoms, 6 steps) on 16 vCPUs (AMD EPYC), summing to 8.9 min.", "r²SCAN single point, 11 runs: from 26 s (40 atoms, 27 k-points) to 6.7 min (240 atoms, 3 k-points, cell with vacuum) on 16 vCPUs (AMD EPYC), summing to 31 min.", "r²SCAN single point, 2 runs (40 atoms): 19 s (32 k-points) and 45 s (36 k-points) on 4 vCPUs (AMD EPYC).", "r²SCAN single point, 2 runs (240 atoms, 18 k-points, cell with vacuum): 28 to 31 min each on 32 vCPUs (Intel Xeon).", "r²SCAN single point with band energies, 2 runs (cell with vacuum): 5.3 min (240 atoms, 4 k-points, bands at 6 k-points) and 6.2 min (120 atoms, 9 k-points, bands at 14 k-points) on 16 vCPUs (AMD EPYC).", "r²SCAN single point with band energies, 2 runs (40 atoms, bands at 1 k-point): 13 s (2×2×2 k-mesh) and 15 s (3×3×3 k-mesh) on 4 vCPUs (AMD EPYC).", "HSE06 single point (40 atoms, 2×2×2 k-mesh): 13 s on 16 vCPUs (AMD EPYC).", "HSE06 single point, 2 runs (cell with vacuum): 34 min (160 atoms, 1 k-point) and 50 min (80 atoms, 4 k-points) on 32 vCPUs.", "Together these used 94 vCPU-hours.", "These runs were for 4 cuts of its faces together."]}}